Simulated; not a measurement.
{"material": "amorphous SiO₂/largely crystalline HfO₂ with an oxide layer of 50% Be and 50% Cs", "family": "dipole layers between amorphous silica and largely crystalline hafnia", "design": {"dopant": "Cs", "codopant": "Be", "share": 50}, "added_cations_1e14_per_cm2": {"Be": 3.63, "Cs": 3.63}, "method": "Learned potentials made this structure. NEP89 quenched the two films, and PET-MAD relaxed them, and then, with every mass set to 25 u, melted the middle of the stack at 5000 K, held it at 3200 K for 4.5 ps, cooled it to 1400 K in 9 ps and then to 100 K, and relaxed it. r²SCAN at 500 eV (PAW, Γ point, dipole correction) then relaxed it for up to 12 steps, towards 0.12 eV/Å. Atoms tagged 0 stayed where the potentials put them, and those tagged 2 moved as one body. The undoped stacks' and crystalline oxides' values were calculated beforehand in the DFT code, with the same PAW files. A threshold shift is the vacuum step of a blank, which is the same stack with a layer of HfO₂, less this stack's.", "check_against_measurements": "This method missed its check: for six elements, differences between mean shifts were 0.32 V off, where 0.25 was allowed and predicting no change gives 0.44. That supports a large change's direction, and not its size. The other quantities are unchecked. No measured shift was compared for Be. No measured shift was compared for Cs.", "limits": "There is no silicon channel, gate metal or fixed charge, and the layer was put at the interface by hand. The potentials have no explicit long-range electrostatics. PET-MAD's energies favour large dipoles more than r²SCAN's do, so it probably exaggerates differences between layers. The slab's free faces can set its gap. The melt's height is fixed by an assumed volume for each oxide, which the added thickness mostly repeats.", "note": "This is one small glass. Its step scatters from glass to glass by 0.6 to 1.2 V, depending on the layer, so only the mean of many is a prediction. A state's shares are as the DFT code divides it among the atoms, and another division would give other shares.", "zero_of_the_shifts": "The blank only adds HfO₂ to HfO₂, which should shift nothing, yet its vacuum step lies 0.26 ± 0.05 V from that of the stack with no layer, for an unknown cause. So the zero of these shifts is unsure by about that much, and those from the blank were mostly more negative than the measured ones.", "threshold_shift_of_all_cells_V": {"mean": -1.373, "standard_error": 0.101, "cells": 124, "mean_from_the_stack_with_no_layer": -1.105}, "r2SCAN": {"vacuum_step_hafnia_less_silica_eV": -1.349, "slab_gap_eV": 3.785, "highest_filled_state_shares": {"O": 0.91, "Si": 0.05, "Hf": 0.0, "Be": 0.0, "Cs": 0.04}, "lowest_empty_state_shares": {"O": 0.4, "Si": 0.0, "Hf": 0.6, "Be": 0.0, "Cs": 0.0}, "threshold_shift_V": -0.331, "largest_force_left_eV_per_angstrom": 0.129, "dopants": {"Be": {"effective_coordination_number": 3.2, "oxygen_bond_angstrom": 1.576, "share_of_its_oxygens_on_Si": 0.31, "share_of_its_oxygens_on_Hf": 0.69}, "Cs": {"effective_coordination_number": 6.36, "oxygen_bond_angstrom": 3.168, "share_of_its_oxygens_on_Si": 0.57, "share_of_its_oxygens_on_Hf": 0.52}}, "Si_O_Si_bridges": 44, "oxygens_on_one_Si": 8, "O_O_bonds": 0}, "structure_from_the_learned_potentials": {"cell_angstrom": [10.5, 10.5, 29.0], "elements": "O O Si O O Si O Si Si O O O Si O O O O O O O O O O Si O O O O O Si Si O Si Si O O O O Si O O O O Si Si O Si Si Si O O Si Si O Si O O O Si O O O Si O Si O O Si O O O Si O O Hf O O O Hf O Hf O O O O O O Hf O O Hf O O O O O Hf O Hf O Hf O Hf O Hf Hf O Hf Hf Hf O Hf O O Hf O O Hf O Hf O Hf O O O O O O O O Hf Hf O Hf O O O O Hf O Hf O O O Be O O Cs Cs Be Be O Be O Cs O Cs O", "tags": "10111001000001111011110001100110010111100010001010000010110100100001101012122121121112211211112112221122221222212121212211221221111211122221121211111111111111", "positions_angstrom": [[6.616, 6.704, 10.905], [4.267, 9.809, 8.741], [2.098, 2.708, 10.421], [9.16, 6.634, 17.335], [0.69, 2.559, 11.187], [1.011, 0.326, 6.694], [6.202, 9.382, 6.821], [6.308, 0.028, 11.807], [4.406, 6.244, 7.163], [1.91, 1.123, 5.593], [3.037, 5.492, 7.554], [6.726, 3.792, 5.133], [10.164, 8.204, 6.581], [0.965, 6.522, 10.171], [4.693, 10.329, 11.7], [2.636, 9.161, 13.194], [8.571, 3.052, 11.478], [7.624, 4.59, 7.552], [2.516, 9.365, 10.552], [6.642, 0.159, 15.962], [3.272, 3.255, 11.444], [2.668, 1.322, 9.856], [8.337, 10.475, 7.812], [10.288, 6.881, 9.123], [7.386, 8.302, 8.86], [1.894, 3.849, 9.287], [7.25, 9.21, 11.33], [5.408, 3.419, 7.415], [9.9, 5.67, 8.117], [3.509, 9.2, 11.863], [5.088, 6.493, 11.354], [10.489, 1.35, 7.4], [3.357, 1.663, 6.12], [0.791, 6.18, 11.791], [8.288, 2.269, 6.48], [0.62, 7.461, 12.717], [10.191, 4.988, 11.926], [4.026, 5.683, 10.395], [7.61, 7.902, 10.388], [9.252, 4.658, 5.629], [2.946, 2.609, 7.4], [0.332, 9.541, 5.968], [4.428, 7.86, 11.811], [2.288, 4.052, 7.729], [7.985, 3.82, 6.161], [8.599, 2.178, 9.116], [7.603, 2.534, 10.32], [4.647, 9.438, 7.2], [2.809, 10.325, 9.273], [0.233, 6.815, 5.946], [1.908, 10.267, 7.918], [6.268, 4.406, 8.404], [8.918, 1.454, 7.718], [4.84, 5.424, 5.797], [10.07, 3.364, 12.132], [10.433, 8.205, 8.196], [2.176, 5.462, 12.326], [6.56, 3.719, 9.84], [7.622, 9.087, 7.475], [9.108, 7.28, 10.283], [4.16, 0.255, 6.347], [5.475, 5.844, 8.372], [7.756, 6.025, 16.661], [4.175, 7.852, 6.953], [10.364, 5.351, 6.585], [8.543, 8.26, 6.422], [1.026, 4.237, 6.728], [3.493, 4.826, 11.692], [4.827, 5.344, 12.569], [4.233, 2.712, 5.203], [6.743, 1.255, 10.81], [5.255, 3.833, 5.818], [6.644, 0.42, 13.32], [6.804, 0.74, 23.806], [7.284, 2.82, 19.756], [6.807, 4.24, 23.816], [1.552, 0.738, 23.807], [8.333, 1.077, 19.696], [2.848, 9.48, 23.438], [4.184, 10.345, 17.491], [9.645, 6.133, 19.366], [9.574, 2.488, 22.047], [6.726, 2.664, 17.83], [9.079, 2.068, 17.029], [6.332, 9.042, 18.199], [9.245, 7.74, 23.859], [6.852, 5.986, 21.855], [6.275, 6.072, 19.657], [8.144, 4.607, 19.571], [6.848, 9.49, 21.849], [2.249, 5.997, 19.733], [2.85, 4.07, 20.078], [4.175, 5.731, 18.938], [8.048, 7.395, 19.85], [6.853, 2.496, 21.853], [2.96, 8.094, 19.557], [7.643, 9.081, 16.536], [1.6, 5.984, 21.855], [2.85, 2.484, 23.44], [6.804, 7.741, 23.808], [7.482, 9.437, 19.772], [1.04, 6.485, 18.169], [8.1, 9.486, 23.433], [4.32, 9.482, 22.047], [0.186, 0.738, 22.333], [8.101, 2.486, 23.437], [8.013, 4.508, 16.208], [8.101, 5.987, 23.44], [2.849, 5.982, 23.442], [0.186, 7.737, 22.334], [3.994, 7.734, 23.865], [5.143, 1.511, 17.118], [3.998, 4.232, 23.867], [8.801, 9.567, 18.203], [5.435, 7.734, 22.337], [1.497, 7.817, 15.256], [4.323, 5.984, 22.054], [0.294, 8.017, 16.724], [1.552, 7.734, 23.81], [0.189, 4.237, 22.337], [3.954, 2.69, 18.343], [1.434, 9.38, 19.753], [9.245, 0.734, 23.858], [9.572, 9.488, 22.041], [5.542, 7.892, 20.272], [3.993, 0.729, 23.86], [1.603, 2.494, 21.854], [0.833, 9.653, 17.844], [5.618, 4.088, 20.18], [2.984, 0.29, 19.849], [4.495, 9.509, 19.25], [5.44, 4.236, 22.341], [4.99, 1.839, 15.208], [2.245, 2.188, 19.654], [6.569, 5.992, 17.757], [4.325, 2.487, 22.053], [1.599, 9.485, 21.851], [9.248, 4.235, 23.861], [5.434, 0.734, 22.335], [0.284, 7.705, 20.259], [9.9, 0.892, 18.312], [1.556, 4.237, 23.815], [0.426, 0.668, 20.216], [9.573, 5.987, 22.051], [1.617, 8.091, 13.734], [7.246, 7.239, 15.692], [10.098, 2.793, 13.58], [4.156, 6.742, 15.991], [6.942, 3.747, 13.721], [8.02, 3.132, 16.921], [4.2, 4.109, 19.227], [9.447, 9.049, 15.701], [6.016, 0.77, 14.678], [0.349, 4.749, 20.151], [9.839, 10.271, 12.856], [5.756, 0.392, 20.109], [1.696, 2.096, 15.294], [1.043, 2.115, 18.176]]}, "structure_after_r2SCAN": {"cell_angstrom": [10.5, 10.5, 29.0], "elements": "O O Si O O Si O Si Si O O O Si O O O O O O O O O O Si O O O O O Si Si O Si Si O O O O Si O O O O Si Si O Si Si Si O O Si Si O Si O O O Si O O O Si O Si O O Si O O O Si O O Hf O O O Hf O Hf O O O O O O Hf O O Hf O O O O O Hf O Hf O Hf O Hf O Hf Hf O Hf Hf Hf O Hf O O Hf O O Hf O Hf O Hf O O O O O O O O Hf Hf O Hf O O O O Hf O Hf O O O Be O O Cs Cs Be Be O Be O Cs O Cs O", "tags": "10111001000001111011110001100110010111100010001010000010110100100001101012122121121112211211112112221122221222212121212211221221111211122221121211111111111111", "positions_angstrom": [[6.654, 6.649, 10.877], [4.267, 9.809, 8.741], [2.091, 2.707, 10.418], [9.965, 6.596, 17.303], [0.67, 2.592, 11.164], [1.011, 0.326, 6.694], [6.202, 9.382, 6.821], [6.426, 0.011, 11.787], [4.406, 6.244, 7.163], [1.91, 1.123, 5.593], [3.037, 5.492, 7.554], [6.726, 3.792, 5.133], [10.164, 8.204, 6.581], [0.994, 6.552, 10.155], [4.807, 10.308, 11.748], [2.779, 9.107, 13.201], [8.55, 3.075, 11.489], [7.624, 4.59, 7.552], [2.574, 9.384, 10.578], [7.406, 0.14, 15.844], [3.299, 3.208, 11.423], [2.63, 1.317, 9.843], [8.337, 10.475, 7.812], [10.288, 6.881, 9.123], [7.386, 8.302, 8.86], [1.904, 3.855, 9.287], [7.308, 9.171, 11.311], [5.408, 3.419, 7.415], [9.9, 5.67, 8.117], [3.612, 9.192, 11.854], [5.115, 6.446, 11.296], [10.489, 1.35, 7.4], [3.357, 1.663, 6.12], [0.832, 6.18, 11.768], [8.288, 2.269, 6.48], [0.744, 7.425, 12.755], [10.183, 5.03, 11.874], [4.04, 5.629, 10.358], [7.63, 7.873, 10.375], [9.252, 4.658, 5.629], [2.946, 2.609, 7.4], [0.332, 9.541, 5.968], [4.485, 7.834, 11.702], [2.288, 4.052, 7.729], [7.985, 3.82, 6.161], [8.599, 2.178, 9.116], [7.604, 2.535, 10.321], [4.647, 9.438, 7.2], [2.81, 10.323, 9.276], [0.233, 6.815, 5.946], [1.908, 10.267, 7.918], [6.268, 4.406, 8.404], [8.918, 1.454, 7.718], [4.84, 5.424, 5.797], [10.062, 3.409, 12.107], [10.433, 8.205, 8.196], [2.186, 5.385, 12.278], [6.557, 3.715, 9.834], [7.622, 9.087, 7.475], [9.122, 7.251, 10.271], [4.16, 0.255, 6.347], [5.475, 5.844, 8.372], [8.554, 6.023, 16.618], [4.175, 7.852, 6.953], [10.364, 5.351, 6.585], [8.543, 8.26, 6.422], [1.026, 4.237, 6.728], [3.522, 4.778, 11.661], [4.847, 5.32, 12.531], [4.233, 2.712, 5.203], [6.764, 1.229, 10.746], [5.255, 3.833, 5.818], [6.927, 0.401, 13.242], [7.69, 0.722, 23.76], [8.128, 2.774, 19.694], [7.694, 4.222, 23.77], [2.439, 0.72, 23.761], [9.213, 1.073, 19.631], [3.735, 9.463, 23.392], [5.031, 10.287, 17.478], [10.495, 6.08, 19.35], [10.46, 2.47, 22.001], [7.533, 2.632, 17.772], [9.911, 2.095, 17.004], [7.189, 9.038, 18.161], [10.132, 7.722, 23.813], [7.738, 5.969, 21.808], [7.109, 6.043, 19.607], [8.98, 4.572, 19.502], [7.735, 9.472, 21.803], [3.104, 5.991, 19.696], [3.695, 4.077, 20.074], [5.029, 5.717, 18.913], [8.917, 7.373, 19.795], [7.74, 2.479, 21.806], [3.825, 8.081, 19.489], [8.425, 9.104, 16.48], [2.487, 5.966, 21.808], [3.737, 2.466, 23.394], [7.691, 7.723, 23.762], [8.366, 9.397, 19.721], [1.849, 6.409, 18.133], [8.987, 9.469, 23.387], [5.207, 9.465, 22.001], [1.073, 0.72, 22.287], [8.988, 2.468, 23.391], [8.83, 4.505, 16.166], [8.988, 5.969, 23.393], [3.736, 5.964, 23.396], [1.072, 7.719, 22.287], [4.88, 7.716, 23.818], [5.906, 1.512, 17.112], [4.885, 4.214, 23.82], [9.652, 9.552, 18.128], [6.321, 7.716, 22.29], [2.033, 7.493, 15.194], [5.21, 5.967, 22.008], [1.008, 7.996, 16.72], [2.439, 7.716, 23.763], [1.076, 4.22, 22.291], [4.795, 2.666, 18.39], [2.297, 9.368, 19.703], [10.132, 0.717, 23.812], [10.459, 9.47, 21.995], [6.423, 7.886, 20.225], [4.88, 0.711, 23.814], [2.49, 2.476, 21.807], [1.688, 9.619, 17.802], [6.467, 4.06, 20.139], [3.841, 0.283, 19.825], [5.36, 9.514, 19.258], [6.326, 4.219, 22.295], [5.727, 1.934, 15.25], [3.088, 2.186, 19.624], [7.37, 5.994, 17.706], [5.212, 2.469, 22.007], [2.486, 9.467, 21.804], [10.135, 4.217, 23.814], [6.321, 0.717, 22.288], [1.173, 7.677, 20.209], [10.777, 0.892, 18.244], [2.443, 4.219, 23.769], [1.286, 0.645, 20.156], [10.46, 5.969, 22.004], [1.848, 7.969, 13.721], [8.057, 7.242, 15.646], [10.126, 2.903, 13.578], [4.887, 7.307, 16.092], [7.177, 4.144, 13.827], [8.795, 3.105, 16.863], [5.042, 4.098, 19.232], [10.234, 9.063, 15.655], [6.646, 0.817, 14.66], [1.196, 4.704, 20.132], [10.171, 10.407, 12.92], [6.643, 0.401, 20.07], [1.449, 3.868, 15.589], [1.884, 2.15, 18.142]]}, "run_times": ["melt and quench of 2 cells with the learned potential PET-MAD, 64 runs (158 atoms): 2,095 to 4,221 s each on 4 vCPUs (AMD EPYC, Intel Xeon).", "r²SCAN relaxation, 125 runs (158 atoms): 93 to 1,151 s each on 16 vCPUs (AMD EPYC, Intel Xeon).", "HSE06 single point, 4 runs (158 atoms): 336 to 896 s each on 16 vCPUs (AMD EPYC, Intel Xeon)."]}